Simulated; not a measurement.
{"formula": "Tb6FeSb2", "space_group": "P-62m", "property": "surface energy and work function", "of": {"face": "(1 1 -2 0)", "terminations": ["Tb, with 2 Tb at 0.29 Å beneath it as cut", "2 Tb, with FeSb2 at 0.98 Å beneath it as cut"]}, "method": {"name": "r²SCAN+rVV10 on a slab", "program": "our DFT code", "known_error": "In our r²SCAN tests on four faces of Fe and Ni, work functions were 0.25 to 1.0 eV too low, and Fe's mean surface energy matched measurement; other magnets' are untested."}, "notes": ["The slab was started in the crystal's magnetic order, and no other was tried at the face.", "The surface stress is rough: in our test on one face of a metal, it went from 0.8 to 1.9 N/m with the mesh and the thickness.", "The moments are sizes, for each element's outermost atoms, however deep those lie. Each is within a sphere whose radius is about 0.4 of its atom's shortest bond, so a change in that bond at the face changes the value by that alone.", "The cut breaks 16.9 Tb–Tb (3.56 to 3.59 Å), 13.5 Tb–Sb (3.21 to 3.25 Å) and 1.7 Tb–Fe (3.33 Å) bonds per nm², for the two new faces together.", "The slab's two sides differ, so its energy and stress are their means, and any pair of numbers is in the order of the terminations.", "The slab is bare and stoichiometric. A learned potential (PET-OMat) chose its cut and starting positions, from which r²SCAN+rVV10 relaxed it, with its middle held. A reconstruction may have been missed, and no other thickness was tried.", "The values leave out spin–orbit coupling.", "The remaining notes are on the crystal's structure and ground state.", "Tb is calculated as trivalent, with its 4f electrons held in the core, so their moment and levels are left out. Its PAW file is pslibrary's, regenerated with an added f projector that was set by agreement with VASP.", "r²SCAN puts the magnetic metals Cr, Fe and Co too low in energy beside many of their compounds, so one that has been made can seem unstable, most of all where that element is among its competing phases.", "The ground state's values with spin–orbit coupling are our DFT code's without it, plus the changes that VASP finds in r²SCAN, since our DFT code can't add it with our PAW files that hold 4f electrons in the core.", "r²SCAN+rVV10 can give a metal moments that are too large, or that the real one lacks, and can choose the wrong order."], "caution": "The crystal's structure or ground state is in some doubt; see the notes after the results.", "structure": {"cell": {"a": 8.222, "c": 4.146}, "sites": [["Tb", "3f", 0.405, 0, 0], ["Tb", "3g", 0.7622, 0, 0.5], ["Fe", "1a", 0, 0, 0], ["Sb", "2d", "1/3", "2/3", 0.5]], "relaxed_in": "r²SCAN+rVV10", "starting_structure": "a calculated one from the Materials Project", "slab": {"atoms": 27, "thickness_A": 12.3, "surface_cell": {"a": 4.15, "b": 14.24, "gamma": 90.0}}}, "values": {"mean_surface_energy_J_per_m2": 1.12, "work_function_eV": [3.16, 3.14], "mean_tensile_surface_stress_averaged_over_directions_N_per_m": 1.0, "outer_atoms_move_out_from_slab_middle_A": [{"Tb": 0.1}, {"Tb": 0.06}], "moment_within_spheres_of_topmost_atoms_μB": [{"Fe": 2.51}, {"Fe": 2.55}], "their_moment_within_spheres_in_the_crystal_μB": [{"Fe": 2.67}, {"Fe": 2.67}]}, "ground_state": {"method": "r²SCAN+rVV10", "program": "our DFT code", "energy_above_hull_meV_per_atom": 28, "magnetic_order_without_4f_moments": "ferrimagnetic", "kind_of_order_is_decided_in_this_method": false}, "notes_on_the_results": {"notes": ["The remaining notes are on the crystal's structure and ground state.", "The magnetic order is undecided, since the lowest states are too close to rank with confidence.", "Its lanthanide's own metal may have a lower magnetic order or stacking than we have counted, which could raise the energy above the hull slightly."]}, "run_times": {"this_property": ["The learned potential PET-OMat, first guess at the structure, which DFT may not use (9 atoms): 12 s on 4 vCPUs (AMD EPYC).", "The learned potential PET-OMat, screening and relaxations of candidate slabs, 3 runs (at most 96 atoms): from 20 s (1 face) to 2.6 min (10 faces) on 16 vCPUs (Intel Xeon), summing to 3.3 min.", "Our DFT code, r²SCAN+rVV10 relaxation in a fixed cell, 3 runs (spin-polarised, cell with vacuum): from 2.4 min (18 atoms, 45 k-points, 6 steps) to 8.8 min (27 atoms, 25 k-points, 11 steps) on 16 vCPUs (Intel Xeon), summing to 18 min.", "Our DFT code, r²SCAN+rVV10 single point, 6 runs (spin-polarised): from 53 s (9 atoms, 784 k-points) to 14 min (27 atoms, 56 k-points, cell with vacuum) on 16 vCPUs (Intel Xeon), summing to 35 min.", "Together these used 15 vCPU-hours.", "These runs were for 3 cuts of its faces together."]}}